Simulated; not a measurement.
{"film": "amorphous In–Ga oxide (In:Ga = 1:1)", "defect": "one added F", "series": "Added F atoms in amorphous In–Ga oxide (In:Ga = 1:1), from site to site", "method": "Plane-wave PAW DFT in our DFT code, at the one k-point (¼, ¼, ¼) and at the film's own fixed lattice. r²SCAN found the structures, with the middle of a smooth cutoff at 330 eV in the searches and then at 540 eV. HSE06, DD-PBE0 and HISS are single points at those structures, at 510 eV. DD-PBE0 has 1/ε∞ = 0.275 of exact exchange, by the film's calculated ε∞, and HISS is a double range-separated hybrid. An even number of electrons was relaxed without spin, and then tested for a lower magnetic state in r²SCAN, but not in the hybrids. \"HSE06, relaxed\" is no single point, but has each structure converged again in HSE06. At each charge DFT relaxed starting structures about the site. Where a first round of those gave a form of the wanted sort, with an even number of electrons, a learned potential proposed more. The lowest form of that sort was taken, which needn't be the lowest in the cell. Where hops were searched, it then settled, step by step, into any lower minimum that it reaches with its charge kept, either over less than 0.2 eV or, if that minimum is no hop away, by a way no higher than its lowest hop. The film wasn't annealed about it. Only the ion F⁻ was searched, between the film's atoms or in the place of an O that it pushes out. The first starts lay within about 3.5 Å of the chosen O, and were followed wherever they relaxed to. A formation energy has the Fermi level at the same method's conduction edge, counts F from ½F₂ at rest, and has Kumagai and Oba's correction for a charge's images. The edges are from a 2×2×2 mesh through Γ. Electrons that spread over more than a quarter of the atoms are the band's, and give no value. Atoms' charges and spins, lengths and harmonic wavenumbers are r²SCAN's, the last with all but the defect's own atoms held. A free energy adds the ideal gases, those atoms' modes and an O₂'s spin states, less the chosen O's three modes for each O of the film that those atoms include or replace, and no other change in the film's vibrations or edges. To see whether the glass itself had relaxed, each of r²SCAN's forms was undone and relaxed, which can miss a gain. A form one hop away wasn't, and may include one. It's the end of a hop that was recorded, and others may end lower. In, Ga and Zn count as bonded to O, F or N within 2.65, 2.35 and 2.5 Å, and to Cl within 0.35 more. Two anions are bonded within 2.1 Å, or 2.3 with Cl. A metal's count of O leaves out an added O₂. Its bond to O is broken or made if it passes that length by 0.15 Å on both sides. Coordinates are in Å from the middle of the defect's anions, or from the O that has most of a lone hole, as are a form's distances to the chosen site and to other forms. The film's change leaves out any atom that is added or taken out, with its bonds.", "film's_making": "The film is modelled by 8 cubic, periodic and stoichiometric cells of 180 atoms, with no surface and no hydrogen of their own. A learned potential cooled each from a melt, at 10 K/ps from 1,900 to 700 K, at no pressure. r²SCAN relaxed the cells to zero pressure, though a cube keeps a shear stress of about 1 GPa, and aged them: it put a vacancy (neutral, and +2) or a proton at each O, or a hydride beside each metal atom, relaxed, undid that and relaxed again, and kept any form that was over 0.04 eV lower with no O–O or metal–metal bond. A wider search can still find lower ones. A sputtered or ALD film isn't made so, and its structure may differ.", "known_errors": "At 30 sites of ten such defects in three compositions, r²SCAN's search was repeated with up to twice the starts and other random shakes. Of their 55 forms, 51 kept their energy within 0.05 eV. The other four differed by 0.3 to 0.5 eV (20 to 35% of r²SCAN's mean gap), two each way, so a search can miss a lower form. In cells four times as large, relaxed again in r²SCAN at the lower cutoff and with no new search, 55 formation energies moved by 0.13 eV, and 39 levels by 0.12 (root mean squares; both about 9% of that gap). Those of charged added O, of two holes and of two trapped electrons moved by up to 0.5. At the same structures, 16 r²SCAN levels differed in VASP by 0.04 eV, and 47 formation energies by 0.08 (root mean squares; 3 and 6% of that gap).", "lab_check": "No energy or level of this defect in an amorphous film was compared with a measurement, so those and their trends with composition are unchecked. In crystals, the enthalpies of making ZnF₂ and GaF₃ from their metals' oxides and F₂, with O₂ given off, were compared with measured ones, at 298 K and with r²SCAN's harmonic modes. HSE06's were 2.5% off (0.05 eV for each F; a root mean square), within our bar of 0.2 eV, r²SCAN's and DD-PBE0's 3%, and HISS's 6%. HSE06's gap of amorphous InGaZnO₄ is 21% under measured ones, and DD-PBE0's and HISS's are 8 to 9% over.", "cell": {"atoms": "In36 Ga36 O108", "side_Å": 13.21, "film's_density_g/cm³": 6.02}, "site": "cell 2, site 133, an O that was chosen at random, apart from its cell's others", "cell's_gap_eV": {"r²SCAN": 1.57, "HSE06": 2.59, "DD-PBE0": 3.52, "HISS": 3.54, "HSE06, relaxed": 2.65}, "calculated_static_permittivity_in_the_correction": 12.9, "charges": [{"charge": "−1", "starting_structures": "45", "it_is": "a fluoride ion", "its_anions": [{"atom": "F", "its_metals_(and_how_many_O_each_has)": "Ga at 1.94 Å (4 O), Ga at 1.97 Å (5 O)", "Bader_charge_e": -0.79}], "from_the_chosen_site_Å": 1.89, "film's_change": {"furthest_move": "O by 0.69 Å", "move_over_0.5_Å": "1 O", "bonds_made": "2 In–O"}, "atoms_within_3.5_Å_xyz": "F 0.00 0.00 0.00; Ga 0.24 -0.78 1.76; Ga 1.01 1.69 -0.02; O -0.15 -2.42 0.67; O 0.82 1.35 1.98; O 0.96 1.39 -1.99; O -2.55 -0.11 -0.79; O -0.69 2.63 -0.10; O 2.65 0.64 -0.18; In 1.82 -0.52 -1.98; O 1.98 -1.33 1.55; Ga -2.22 1.69 -0.70; O -0.08 -1.10 -2.91; O -2.60 1.52 1.40; Ga 1.66 -2.93 0.46; O -0.72 -1.01 3.26", "its_own_atoms'_wavenumbers_cm⁻¹": [426, 386, 200], "formation_energy_eV": {"r²SCAN": -3.04, "HSE06": -2.88, "DD-PBE0": -3.31, "HISS": -3.41, "HSE06, relaxed": -2.92}, "of_which_the_images'_correction_in_r²SCAN_eV": 0.09, "to_add_for_a_free_energy_eV": {"against": "1 bar of F₂", "100 °C": 0.34, "250 °C": 0.47}}], "note_on_the_runs": "A run of rough relaxations has up to four, with the time of all and the steps of the longest.", "run_times": ["rough r²SCAN relaxations of a search, in our DFT code, 13 runs (180 to 181 atoms): 237 to 966 s each on 4 vCPUs (AMD EPYC, Intel Xeon).", "relaxations with a learned potential, and not DFT (181 atoms): 9 s on one shared H100.", "r²SCAN relaxation and single point, in our DFT code, 2 runs (180 to 181 atoms): 189 to 846 s each on 8 vCPUs (AMD EPYC, Intel Xeon).", "single points in HSE06, DD-PBE0, HISS, with the search for lower states, in our DFT code (181 atoms): 43 s on one H100.", "HSE06 relaxation and single point, in our DFT code (181 atoms): 27 s on one H100.", "r²SCAN force constants by finite differences, in our DFT code, 2 runs (180 to 181 atoms): 269 to 399 s each on 8 vCPUs (AMD EPYC, Intel Xeon).", "the molecule F₂ in each method, with its modes, in our DFT code (2 atoms): 213 s on 8 vCPUs (Intel Xeon).", "rough r²SCAN relaxations of a search, in our DFT code (180 atoms): 43 s on 8 vCPUs (AMD EPYC).", "single points in HSE06, DD-PBE0, HISS, with the search for lower states, in our DFT code (180 atoms): 56 s on one H200.", "HSE06 relaxation and single point, in our DFT code (180 atoms): 21 s on one H200.", "single points in r²SCAN, HSE06, DD-PBE0, HISS, with the search for lower states, in our DFT code (180 atoms): 158 s on one H200.", "single points in HSE06, with the search for lower states, in our DFT code (180 atoms): 37 s on one H200."]}